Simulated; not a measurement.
{"step": "AlH(N(CH3)2)2* → Al(N(CH3)2)2* + H*", "face": "Ni₂Al₃(10-11)", "about": "Part of a network of reactions for the thermal atomic layer deposition of Ni2Al3 on itself. The slab was cut from the crystal at rev-vdW-DF2's lattice (a = 4.023, c = 4.895 Å), and is 8.5 Å thick, with its lowest 56% of atoms held and Al outermost. In rev-vdW-DF2 it had the lowest surface energy of 27 endings of 9 low-index faces that aren't polar, each in its smallest cell, at chemical potentials midway between those of the film's equilibria with its two neighbouring solids. In rev-vdW-DF2's tests of this slab with Cl, CO and an adatom, a finer k-mesh than the energies' moved an energy of adsorption by up to 0.01 eV (0.9%), a wider cell (where the site was the same) by 0.01 eV (0.9%), and more held layers by 0.04 eV (2.9%), where the percentages are of those energies' mean size.", "method": "Plane-wave PAW DFT in our DFT code. rev-vdW-DF2 made the structures and vibrations, from starts that learned potentials proposed, and r²SCAN+rVV10, optB88-vdW and RPBE are single points on those structures. optB88-vdW is close kin to rev-vdW-DF2, so their agreement shows little, and RPBE has no dispersion, so it binds large fragments too weakly. A star marks what is adsorbed. Each fragment is alone in its cell on a clean face, where a film that grows is crowded and rough. Energies are electronic, with no zero-point energy unless they say so. The slab is Al60Ni30, with its lowest 50 atoms held, in a cell of 1.21 nm² by 27.5 Å, with a dipole correction. Its k-mesh is 2×2 shifted for structures and 3×3 for energies, which are extrapolated from a Gaussian smearing of 0.2 eV. Each energy had a search for lower electronic states. rev-vdW-DF2's also tested for a magnet, and the other methods have spin only where it found one. Wavenumbers are with the slab held still, so by the reduced mass the stretch of a bond to one of its atoms is too low, by up to about half where that atom is much the lighter. Reactants and products are each at their lowest found, and apart, from runs that aren't among those timed here. Free molecules and solids were relaxed in rev-vdW-DF2 too, in cells and meshes of their own, and each method has one cutoff for them and the slab. Atoms count as bonded within 1.22 times the sum of their covalent radii plus 0.1 Å, and hollows of different stacking aren't told apart.", "search": "The learned potential PET-MAD began 18 scans and 40 guesses with the bonds half made, and refined the lowest, which it also tried at 24 other places. Another learned potential climbed from 32 copies of the lowest tops. DFT tried 3 of the lowest paths, and a lower one may exist. Moves between sites and conformers are taken to be faster than the step. One calculator jumped between all these structures, which is the likely cause of any warning on its trajectory's energy.", "known_errors": ["Against 15 barriers of small molecules on Ru, Rh, Ir and NiAl, derived from measurements (three are those of functionals that match molecular beams, one of them RPBE), the mean absolute error was 0.41 eV (46% of the mean size) in rev-vdW-DF2, 0.50 (55%) in r²SCAN+rVV10, 0.35 (39%) in optB88-vdW and 0.16 (18%) in RPBE. On average rev-vdW-DF2 put the 7 from the gas 0.56 eV (77%) too low, the 5 splittings on the surface 0.29 eV (31%) too low and the 3 recombinations 0.28 eV (22%) too high. In rev-vdW-DF2, 29 differences between them of over 0.2 eV (0.87 on average) were 58% off, and 86% had the right sign. So rev-vdW-DF2 missed our pass mark (0.2 eV and 25%, with differences under 50% off and 85% right in sign). RPBE met it. Trends between faces are barely tested. No measured case had a halogen, a precursor or a large ligand, or was on Mo or a silicide.", "In all 26 whole reactions that were checked against tabulated enthalpies (of metal halides, carbonyls and RuO₄), all four methods put the way from the gaseous precursor to the film too far uphill, by a mean 1.6 to 1.9 eV a molecule (47% to 57% of the mean size). Their spread doesn't show this error, and how it's shared among the steps is unknown.", "A random 162 steps were searched again on PET-MAD alone, about three times as hard and from another seed. In rev-vdW-DF2 its top was over 0.1 eV lower (about 14% of a typical barrier) in 24, and that much higher in 11. Only 10 of the lower ones were converged saddles that lead to the products, and those were at most 0.5 eV lower.", "As a test of the program alone, VASP made r²SCAN+rVV10 single points on the same structures for 1099 steps of smaller fragments without spin. Its barriers differed from our DFT code's by a mean 0.004 eV (0.6% of their mean size), and by at most 0.03."], "outcome": "The top is a saddle that was converged on DFT's forces, with a negative curvature along its mode. DFT relaxations from its two sides gave the structures before and after it. Those could stop at 0.05 eV/Å, so either may be a shelf and no true minimum.", "top_above_the_reactants_eV": {"rev-vdW-DF2": 1.05, "r²SCAN+rVV10": 1.01, "optB88-vdW": 1.14, "RPBE": 1.02, "range": "0.13 eV, 12% of their mean size (0.13 eV without RPBE)"}, "top_above_the_free_molecule_eV": {"rev-vdW-DF2": -2.17, "r²SCAN+rVV10": -2.43, "optB88-vdW": -2.17, "RPBE": -0.81, "range": "1.62 eV, 85% of their mean size (0.26 eV without RPBE)", "signs": "agree"}, "reaction_energy_eV": {"rev-vdW-DF2": 0.36, "r²SCAN+rVV10": 0.3, "optB88-vdW": 0.42, "RPBE": 0.3, "range": "0.12 eV, 35% of their mean size (0.12 eV without RPBE)", "signs": "agree"}, "rates": {"about": "By transition-state theory, at kT/h over the highest in free energy of the top and the two sides, with no tunnelling, diffusion or count of equivalent paths. Where two fragments meet, a constant is per site, and is to be multiplied by both coverages. The adsorbate's atoms vibrate harmonically on a rigid slab, with imaginary modes and those under 50 cm⁻¹ raised to that, which understates the entropy of what is loosely bound.", "°C": [200, 300, 400], "forward": {"rev-vdW-DF2_zero_point_change_to_the_top_eV": -0.07, "rev-vdW-DF2_prefactor_over_the_top_at_300_°C_per_s": "1.7e+13", "log10_rate_constant_per_s": {"rev-vdW-DF2": [2.7, 4.6, 5.9], "r²SCAN+rVV10": [3.1, 5.0, 6.2], "optB88-vdW": [1.8, 3.8, 5.3], "RPBE": [3.0, 4.8, 6.1], "range": [1.3, 1.2, 0.9], "range_without_RPBE": [1.3, 1.2, 0.9]}}, "backward": {"rev-vdW-DF2_zero_point_change_to_the_top_eV": -0.04, "rev-vdW-DF2_prefactor_over_the_top_at_300_°C_per_s": "1.2e+13", "log10_rate_constant_per_s": {"rev-vdW-DF2": [6.1, 7.3, 8.2], "r²SCAN+rVV10": [5.9, 7.2, 8.1], "optB88-vdW": [5.9, 7.2, 8.1], "RPBE": [5.8, 7.1, 8.0], "range": [0.3, 0.2, 0.2], "range_without_RPBE": [0.2, 0.1, 0.1]}}, "from_the_gas": {"about": "Of an ideal gas that is trapped at every collision, and then either leaves or takes this step, on 15 sites a nm².", "collisions_per_site_and_s_at_10_Pa": [7500.0, 6800.0, 6300.0], "log10_chance_per_collision": {"rev-vdW-DF2": [0.0, 0.0, 0.0], "r²SCAN+rVV10": [0.0, 0.0, 0.0], "optB88-vdW": [0.0, 0.0, 0.0], "RPBE": [0.0, -0.1, -0.6], "range": [0.0, 0.1, 0.6], "range_without_RPBE": [0.0, 0.0, 0.0]}}}, "in_rev-vdW-DF2": {"apart": {"AlH(N(CH3)2)2*": "Al to 3 Al; N to 1 Al (×2)", "Al(N(CH3)2)2*": "Al to 3 Al and 1 Ni; N to 1 Al (×2)", "H*": "H to 1 Al"}, "along_the_path": {"before": {"eV_against_the_top_on_the_structures_mesh": -0.52, "parting_Al1–H20_Å": 1.74, "bonded": "Al to 4 Al; N to 1 Al (×2); H to 1 Al"}, "top": {"eV_against_the_top_on_the_structures_mesh": 0.0, "parting_Al1–H20_Å": 2.9, "bonded": "Al to 4 Al; N to 1 Al (×2); H to 1 Al"}, "after": {"eV_against_the_top_on_the_structures_mesh": -0.56, "parting_Al1–H20_Å": 4.5, "bonded": "Al to 4 Al; N to 1 Al (×2); H to 1 Al"}}, "at_the_top": {"bonds_to_the_slab_Å": {"Al1–Al(s)": [2.53, 2.6, 2.67, 2.71], "N6–Al(s)": [2.12], "N15–Al(s)": [2.11], "H20–Al(s)": [1.69]}, "own_bonds_Å": {"Al1–N6": 1.95, "C2–N6": 1.48, "N6–C7": 1.48, "Al1–N15": 1.95, "C11–N15": 1.48, "N15–C16": 1.48}, "bader_charge_e": -1.81, "bader_charges_e": {"Al1": 0.76, "C2": 0.28, "N6": -1.49, "C7": 0.29, "C11": 0.29, "N15": -1.5, "C16": 0.29}, "work_function_eV": {"clean": 3.87, "with_it": 3.02}, "largest_move_of_a_slab_atom_Å": 0.43, "wavenumbers_cm-1": "477i 87 97 112 126 130 155 179 191 206 240 243 249 261 261 283 348 356 381 404 488 559 592 889 893 1012 1014 1072 1075 1099 1100 1128 1131 1203 1205 1373 1379 1398 1404 1414 1418 1429 1433 1435 1436 1446 1450 1452 2876 2881 2888 2891 2929 2933 2940 2944 2984 2992 3003 3009", "structure_Å": "Al1 0.00 0.00 1.79; C2 -0.43 -2.67 2.87; H3 -1.01 -3.60 2.70; H4 -0.33 -2.53 3.96; H5 0.57 -2.79 2.43; N6 -1.12 -1.52 2.26; C7 -2.45 -1.38 2.89; H8 -3.05 -2.30 2.75; H9 -2.34 -1.22 3.98; H10 -2.99 -0.53 2.47; C11 -0.14 2.72 2.97; H12 -0.29 2.46 4.03; H13 0.32 3.73 2.93; H14 -1.12 2.76 2.47; N15 0.73 1.73 2.31; C16 2.04 1.70 3.01; H17 1.91 1.45 4.08; H18 2.69 0.94 2.55; H19 2.53 2.68 2.94; H20 -2.63 1.18 1.43; Al(s) -1.72 1.07 0.00; Al(s) 1.58 -0.90 0.04; Al(s) 0.90 1.96 0.22; Al(s) -1.20 -1.61 0.14"}}, "notes": ["No barrier was sought between the gas and its adsorbed state."], "run_times": ["a search for a fragment's poses with the learned potential PET-MAD (110 atoms): 743 s on 16 vCPUs (AMD EPYC).", "a search for a step's saddles with the learned potential PET-MAD (110 atoms): 715 s on 16 vCPUs (Intel Xeon).", "rev-vdW-DF2 search for a saddle and its ends in our DFT code, with the learned potential PET-MAD choosing the steps (110 atoms): 973 s on 16 vCPUs (AMD EPYC).", "rev-vdW-DF2 relaxation of a slab in our DFT code (90 atoms): 31 s on 16 vCPUs (AMD EPYC).", "rev-vdW-DF2 single point on a slab in our DFT code, with a search for lower electronic states, 3 runs (90 to 110 atoms): 22 to 587 s each on 16 vCPUs (AMD EPYC, Intel Xeon).", "r²SCAN+rVV10 single point on a slab in our DFT code, with a search for lower electronic states, 2 runs (90 to 110 atoms): 209 to 332 s each on 16 vCPUs (Intel Xeon).", "optB88-vdW single point on a slab in our DFT code, with a search for lower electronic states, 2 runs (90 to 110 atoms): 91 to 123 s each on 16 vCPUs (Intel Xeon).", "RPBE single point on a slab in our DFT code, with a search for lower electronic states, 2 runs (90 to 110 atoms): 119 to 205 s each on 16 vCPUs (Intel Xeon).", "searches for saddles and their ends with a learned potential, and not DFT (110 atoms): 32 s on one shared H100.", "rev-vdW-DF2 force constants of an adsorbate by finite differences in our DFT code, 4 runs (110 atoms): 490 to 937 s each on 16 vCPUs (AMD EPYC, Intel Xeon)."]}